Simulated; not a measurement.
{"formula": "Y2MnNiAl4", "space_group": "Amm2", "property": "altermagnetism and spin splitting", "method": {"name": "r²SCAN", "program": "dft", "known_error": "Its classing of a given order agreed with a second analysis for all 137 antiferromagnets in our tests, so it is as sure as the calculated order and structure."}, "notes": ["The remaining notes are on the crystal's structure and ground state.", "r²SCAN can give a metal moments that are too large, or that the real one lacks, and can choose the wrong order."], "caution": "The crystal's structure or ground state is in some doubt; see the notes after the results.", "structure": {"cell": {"a": 6.837, "b": 4.19, "c": 10.313}, "sites": [["Y", "2a", 0, 0, 0], ["Y", "2b", 0.5, 0, 0.1344], ["Mn", "2a", 0, 0, 0.2779], ["Ni", "2b", 0.5, 0, 0.8574], ["Al", "4c", 0.2042, 0, 0.7173], ["Al", "4c", 0.3121, 0, 0.4178]], "relaxed_in": "r²SCAN", "starting_structure": "a calculated one from the Open Quantum Materials Database"}, "values": {"is_altermagnet": false, "largest_spin_moment_within_a_sphere_μB": 3.34}, "ground_state": {"method": "r²SCAN", "program": "dft", "energy_above_hull_meV_per_atom": 69, "magnetic_order": "antiferromagnetic"}, "notes_on_the_results": {"notes": ["In the calculated order, spins are parallel out to 5.57 Å, and opposed in all of the Mn–Mn pairs at 6.84 Å and in all at 8.02 Å. The real crystal's pattern can be another.", "It isn't an altermagnet, since a translation takes one spin's atoms to the other's, which makes the two spins' bands the same at every k-point. None of the orders that were searched is one.", "The remaining notes are on the crystal's structure and ground state.", "Against the structure on which the magnetic orders were first compared, the lowest one's relaxation strains the crystal by up to 1.3% and shifts atoms by up to 0.05 Å."]}}